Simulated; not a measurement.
{"formula": "Zr6MnAu2", "space_group": "P-62m", "property": "magnetic moments under pressure", "method": {"name": "r²SCAN, from cells of slightly less and more volume with the shape and atoms relaxed, at 0 K", "program": "dft", "known_error": "In our tests of r²SCAN on three strongly magnetic metals, the net moment's fall with pressure was within 12% of the measured one in two of them, but three times too small in YFe₂, and in 29 crystals whose d ln m/d ln V was 1 or more, another meta-GGA found no magnetic order in half, and typically differed by a factor of two in the rest."}, "notes": ["The values leave out spin–orbit coupling.", "The remaining notes are on the crystal's structure and ground state.", "r²SCAN can give a metal moments that are too large, or that the real one lacks, and can choose the wrong order."], "caution": "Some of these results are doubtful; see the notes after them.", "values": {"log_moment_slope_with_log_volume": 4.95, "hydrostatic_bulk_modulus_GPa": 106}, "structure": {"cell": {"a": 7.83, "c": 3.475}, "sites": [["Zr", "3f", 0.4, 0, 0], ["Zr", "3g", 0.7543, 0, 0.5], ["Mn", "1a", 0, 0, 0], ["Au", "2d", "1/3", "2/3", 0.5]], "relaxed_in": "r²SCAN", "starting_structure": "a calculated one from the Alexandria database"}, "ground_state": {"method": "r²SCAN", "program": "dft", "energy_above_hull_meV_per_atom": 92, "magnetic_order": "ferrimagnetic", "kind_of_order_is_decided_in_this_method": false}, "notes_on_the_results": {"notes": ["With 2% less and more volume (steps of 0.02 in ln V), and the shape and atoms relaxed, in the same magnetic order, the pressure changes by +2.19 and −2.03 GPa, which is a bulk modulus of 106 GPa. Each 1% of volume changes a by 0.18% and c by 0.65%.", "The integral of the spin density's size, which is 0.47 μB per atom, changes by −10.13% when squeezed and by +9.67% when stretched, so d ln m/d ln V is 4.95. The net moment changes by +0.038 and −0.035 μB per formula unit.", "Its elastic constants didn't settle whether the structure is mechanically stable, and these results are for it with its symmetry kept.", "The remaining notes are on the crystal's structure and ground state.", "The magnetic order is undecided, since the lowest states are too close to rank with confidence."]}, "run_times": {"this_property": ["r²SCAN relaxation in a fixed cell, 5 runs (9 atoms, 686 k-points, spin-polarised): from 51 s (1 step) to 1.8 min (3 steps) on 16 vCPUs (Intel Xeon), summing to 6.3 min."]}}